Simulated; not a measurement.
{"formula": "C32H32N2O2", "space_group": "P-1", "property": "effective masses", "method": {"name": "r²SCAN+rVV10 without spin–orbit coupling or phonons, as the bare bands' conductivity masses, averaged over each edge's carriers at 300 K", "program": "The DFT code and BoltzTraP2 26.3.1", "known_error": "We have no test on crystals of molecules, whose masses depend strongly on the functional, and whose real carriers often hop as small polarons."}, "notes": ["A carrier's mass is the harmonic mean over directions.", "The distance to the next band is the least at one k-point, among the states within 0.1 eV of the edge.", "Values are capped at 50 mₑ. A heavier mass is only rough, and the interpolation's noise can make it far too light.", "Coordinates of k are in the reciprocal axes of the conventional cell."], "caution": "The crystal's structure or ground state is in some doubt; see the notes after the results.", "structure": {"cell": {"a": 7.47, "b": 8.405, "c": 10.488, "alpha": 96.59, "beta": 110.34, "gamma": 82.59}, "sites": [["C", "2i", 0.035, 0.1319, 0.4414], ["C", "2i", 0.0637, 0.2685, 0.3768], ["C", "2i", 0.0302, 0.7356, 0.7664], ["C", "2i", 0.0725, 0.9914, 0.6389], ["C", "2i", 0.1078, 0.1194, 0.5824], ["C", "2i", 0.1634, 0.5653, 0.2616], ["C", "2i", 0.1678, 0.3934, 0.4457], ["C", "2i", 0.2188, 0.6993, 0.2254], ["C", "2i", 0.2137, 0.532, 0.3988], ["C", "2i", 0.3051, 0.1837, 0.0039], ["C", "2i", 0.3142, 0.9806, 0.1606], ["C", "2i", 0.3252, 0.807, 0.327], ["C", "2i", 0.3246, 0.6413, 0.4984], ["C", "2i", 0.3671, 0.3426, 0.9859], ["C", "2i", 0.3807, 0.1397, 0.1518], ["C", "2i", 0.3797, 0.776, 0.4644], ["H", "2i", 0.0804, 0.4854, 0.1805], ["H", "2i", 0.1793, 0.719, 0.1186], ["H", "2i", 0.1483, 0.1882, 0.9665], ["H", "2i", 0.1572, 0.9862, 0.12], ["H", "2i", 0.1292, 0.9873, 0.7487], ["H", "2i", 0.1913, 0.2104, 0.6505], ["H", "2i", 0.2301, 0.3871, 0.5554], ["H", "2i", 0.3129, 0.3707, 0.879], ["H", "2i", 0.3549, 0.0865, 0.9414], ["H", "2i", 0.3696, 0.8843, 0.1009], ["H", "2i", 0.3131, 0.4422, 0.0434], ["H", "2i", 0.3292, 0.2335, 0.2158], ["H", "2i", 0.3677, 0.6177, 0.6052], ["H", "2i", 0.4623, 0.8603, 0.5417], ["H", "2i", 0.5232, 0.3402, 1.0218], ["H", "2i", 0.5378, 0.1327, 0.1913], ["O", "2i", 0.3794, 0.943, 0.3006], ["N", "2i", 0.1104, 0.7453, 0.8832]], "relaxed_in": "r²SCAN+rVV10", "starting_structure": "a measured one from the Crystallography Open Database"}, "values": {"electron_mass_mₑ": 1.2, "electron_masses_by_direction_mₑ": {"along b": 0.4, "at 8° from c": 22, "normal to the bc plane": "over 50"}, "electron_density_of_states_mass_mₑ": 4.6, "effective_density_of_conduction_states_at_300_K_per_cm3": 2.5e+20, "conduction_bottom_at": "zone-boundary point k = (0.5, 0.5, −0.5)", "distance_to_the_next_conduction_band_eV": 0.56, "hole_mass_mₑ": 0.85, "hole_masses_by_direction_mₑ": {"at 12° from b": 0.31, "at 20° from a": 3.6, "at 3° from the normal to the ab plane": 14}, "hole_density_of_states_mass_mₑ": 1.8, "effective_density_of_valence_states_at_300_K_per_cm3": 6.2e+19, "valence_top_at": "zone-boundary point k = (0, 0.5, 0)", "distance_to_the_next_valence_band_eV": 0.55}, "ground_state": {"method": "r²SCAN+rVV10", "program": "dft", "energy_above_hull_meV_per_atom": 183, "magnetic_order": "none"}, "notes_on_the_results": {"notes": ["Electrons, whose edge lies at the zone-boundary point k = (0.5, 0.5, −0.5): 0.40 mₑ along b, 22.5 at 8° from c and 240 normal to the bc plane, with a harmonic mean of 1.19. Their density-of-states mass, with all bands and valleys, is 4.58 mₑ. At the edge's own wavevector, the next band lies 0.90 eV higher. Among the states within 0.1 eV of the edge, that vertical distance falls to about 0.56 eV.", "The remaining notes are on the crystal's structure and ground state.", "The crystal's relaxation moved far from the starting structure.", "Its volume ends 7% smaller than in the measured structure from which it began. The calculation leaves out thermal and zero-point expansion.", "In our tests on crystals of molecules, so narrow a gap in r²SCAN+rVV10 was typically 25 to 40% narrower than HSE06's, which may itself be too narrow."]}, "run_times": {"this_property": ["r²SCAN+rVV10 single point with band energies, 7 runs (68 atoms, 18 k-points): from 11 s (bands at 1 k-point) to 75 s (bands at 320 k-points) on 16 vCPUs (Intel Xeon), summing to 6.0 min.", "BoltzTraP2, band interpolation and Boltzmann transport (68 atoms, 2 bands, 690 irreducible k-points): 18 s on 4 vCPUs (Intel Xeon).", "Together these used 97 vCPU-minutes."]}}